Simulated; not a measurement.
{"formula": "Cu2MgSiTeSe3", "space_group": "Cm", "property": "effective masses", "method": {"name": "r²SCAN without spin–orbit coupling or phonons, as the bare bands' conductivity masses, averaged over each edge's carriers at 300 K", "program": "The DFT code and BoltzTraP2 26.3.1", "known_error": "In our tests against HSE06 with spin–orbit coupling, r²SCAN's mean masses were 8% off for the electrons of 12 semiconductors and 13% off for the holes of nine, which were mostly too light."}, "notes": ["A carrier's mass is the harmonic mean over directions.", "The distance to the next band is the least at one k-point, among the states within 0.1 eV of the edge.", "Spin–orbit coupling on its heavy atoms can change the masses markedly.", "The remaining notes are on the crystal's structure and ground state.", "r²SCAN puts Cu's and Ag's filled d levels too high, so such a compound's gap is typically 0.6 to 1.1 eV too narrow, and can close."], "values": {"electron_mass_mₑ": 0.18, "electron_masses_by_direction_mₑ": {"at 13° from c": 0.17, "along b": 0.18, "at 13° from the normal to the bc plane": 0.2}, "electron_density_of_states_mass_mₑ": 0.17, "effective_density_of_conduction_states_at_300_K_per_cm3": 1.8e+18, "conduction_bottom_at": "Γ", "distance_to_the_next_conduction_band_eV": 0.66, "hole_mass_mₑ": 0.72, "hole_masses_by_direction_mₑ": {"along b": 0.34, "at 10° from the normal to the ab plane": 1.1, "at 10° from a": 4.3}, "hole_density_of_states_mass_mₑ": 1.1, "effective_density_of_valence_states_at_300_K_per_cm3": 3e+19, "valence_top_at": "Γ", "distance_to_the_next_valence_band_eV": 0.04}, "structure": {"cell": {"a": 8.221, "b": 8.182, "c": 6.846, "beta": 125.95}, "sites": [["Cu", "4b", 0, 0.2374, 0], ["Mg", "2a", 0.4959, 0, 0.4671], ["Si", "2a", 0.9797, 0, 0.4823], ["Te", "2a", 0.3571, 0, 0.7535], ["Se", "2a", 0.885, 0, 0.7397], ["Se", "4b", 0.3611, 0.2746, 0.2292]], "relaxed_in": "r²SCAN", "starting_structure": "a calculated one from the Open Quantum Materials Database"}, "ground_state": {"method": "r²SCAN", "program": "dft", "energy_above_hull_meV_per_atom": 49, "magnetic_order": "none"}, "run_times": {"this_property": ["r²SCAN single point with band energies, 2 runs (8 atoms, 60 k-points): 12 s (bands at 1 k-point) and 32 s (bands at 88 k-points) on 4 vCPUs (Intel Xeon).", "r²SCAN single point with band energies, 4 runs (8 atoms, 60 k-points): from 11 s (bands at 320 k-points) to 20 s (bands at 297 k-points) on 16 vCPUs (AMD EPYC), summing to 65 s.", "BoltzTraP2, band interpolation and Boltzmann transport (8 atoms, 4 bands, 608 irreducible k-points): 5 s on 4 vCPUs (Intel Xeon).", "Together these used 21 vCPU-minutes."]}}